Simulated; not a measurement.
{"series": "Loss of NH2 from Ta(NH2)Z4 as a radical, in the gas", "what_changes": "the ligand Z, which stays", "about": "These values are gathered from the members' own records, and the series may have further members that aren't given here. A pair of members is compared in the methods that have both. The methods disagree on it if two put it in opposite orders, each by more than any stated margin, and it's otherwise too close to tell if one is within that margin. Signs are counted likewise. A percentage is null where the mean size is within the margin. Agreement between methods doesn't show that they're right.", "quantities": [{"quantity": "the reaction's enthalpy at 298 K, in kJ/mol", "methods_and_checks": ["Single points, in Gaussian bases, on PBE0-D3(BJ) structures, with shared vibrational and spin–orbit terms. CCSD(T) is in a triple-zeta basis, with MP2's correction to quadruple zeta. A member may never have been made. The check that follows covers only the members that are marked as within it. On 30 measured transition metals' bond enthalpies (nearly all to F, Cl or methyl, and none of them to Zr or Hf), ωB97M-V is off by a mean of 18 kJ/mol (4.8%), and passes the marks that were set beforehand."], "members": [{"member": "TaF4(NH2) (Z = F)", "ωB97M-V": 406.6, "PBE0-D3(BJ)": 399.1, "r²SCAN-D4": 398.7, "ωB97M(2)": 414.2, "CCSD(T)": 411.2}, {"member": "TaCl4(NH2) (Z = Cl)", "ωB97M-V": 346.3, "PBE0-D3(BJ)": 346.2, "r²SCAN-D4": 347.5, "ωB97M(2)": 360.4, "CCSD(T)": 354.7}, {"member": "Ta(NH2)5 (Z = NH2, amido)", "ωB97M-V": 342.9, "PBE0-D3(BJ)": 335.8, "r²SCAN-D4": 342.5, "ωB97M(2)": 356.1, "CCSD(T)": 352.2}], "agreement": {"margin": 4.0, "all methods": {"on_each_member's_sign": {"agree": 3, "disagree": 0}, "on_each_pair's_order": {"agree": 2, "disagree": 0, "too_close_to_tell": 1}}, "PBE0-D3(BJ) against ωB97M-V": {"on_each_member's_sign": {"agree": 3, "disagree": 0}, "on_each_pair's_order": {"agree": 2, "disagree": 0, "too_close_to_tell": 1}, "mean_difference": -4.9, "mean_absolute_difference_as_percent_of_the_mean_size": 1.3, "mean_absolute_difference_in_changes_between_members_as_percent_of_their_mean_size": 11.6}, "r²SCAN-D4 against ωB97M-V": {"on_each_member's_sign": {"agree": 3, "disagree": 0}, "on_each_pair's_order": {"agree": 2, "disagree": 0, "too_close_to_tell": 1}, "mean_difference": -2.37, "mean_absolute_difference_as_percent_of_the_mean_size": 0.9, "mean_absolute_difference_in_changes_between_members_as_percent_of_their_mean_size": 14.3}, "ωB97M(2) against ωB97M-V": {"on_each_member's_sign": {"agree": 3, "disagree": 0}, "on_each_pair's_order": {"agree": 2, "disagree": 0, "too_close_to_tell": 1}, "mean_difference": 11.6, "mean_absolute_difference_as_percent_of_the_mean_size": 3.2, "mean_absolute_difference_in_changes_between_members_as_percent_of_their_mean_size": 10.2}, "CCSD(T) against ωB97M-V": {"on_each_member's_sign": {"agree": 3, "disagree": 0}, "on_each_pair's_order": {"agree": 2, "disagree": 0, "too_close_to_tell": 1}, "mean_difference": 7.43, "mean_absolute_difference_as_percent_of_the_mean_size": 2.0, "mean_absolute_difference_in_changes_between_members_as_percent_of_their_mean_size": 7.4}}}, {"quantity": "the length of the bond that breaks, in Å", "methods_and_checks": ["Relaxed in PBE0-D3(BJ), in the DFT code. On 33 measured gas-phase bond lengths, PBE0-D3(BJ) is off by a mean of 0.009 Å (0.5%), and passes the marks that were set beforehand."], "members": [{"member": "TaF4(NH2) (Z = F)", "PBE0-D3(BJ)": 1.941}, {"member": "TaCl4(NH2) (Z = Cl)", "PBE0-D3(BJ)": 1.941}, {"member": "Ta(NH2)5 (Z = NH2, amido)", "PBE0-D3(BJ)": 2.024}]}]}